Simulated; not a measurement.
{"formula": "SrS", "space_group": "Pm-3m", "property": "surface energy and band edges", "of": {"face": "(2 1 1)", "termination": "SrS, with SrS at 1.49 Å beneath it as cut"}, "method": {"name": "r²SCAN on a slab, with HSE06 for the band edges that are marked so", "program": "dft", "known_error": "In our tests on ten faces, ionisation energies were on average 0.4 eV off in HSE06 and 0.8 in r²SCAN, and up to 1.1 and 1.7 too low (MgO), and seven faces' affinities 0.3 and 0.4 eV off on average, and up to 0.9 and 1.2; the surface energy is untested."}, "notes": ["The cut breaks 24.5 Sr–S (3.16 Å) bonds per nm², for the two new faces together.", "The slab is bare and stoichiometric. A learned potential (PET-OMat) chose its cut and starting positions, from which r²SCAN relaxed it, with its middle held. A reconstruction may have been missed.", "The remaining notes are on the crystal's structure and ground state.", "A real form can lie above another if it is made at high pressure or temperature. DFT can also misrank two forms, as r²SCAN puts rutile above anatase, and hcp Co above bcc.", "The gap in r²SCAN is typically 20 to 30% too narrow, by our tests."], "caution": "Some of these results are doubtful; see the notes after them.", "structure": {"cell": {"a": 3.652}, "sites": [["Sr", "1a", 0, 0, 0], ["S", "1b", 0.5, 0.5, 0.5]], "relaxed_in": "r²SCAN", "starting_structure": "a calculated one from the Materials Project", "slab": {"atoms": 28, "thickness_A": 20.9, "surface_cell": {"a": 5.16, "b": 6.33, "gamma": 90.0}}}, "values": {"surface_energy_J_per_m2": 0.51, "ionisation_energy_eV": 4.16, "electron_affinity_eV": 1.95, "ionisation_energy_hse06_eV": 4.47, "electron_affinity_hse06_eV": 1.73, "gap_at_face_eV": 2.21, "tensile_surface_stress_averaged_over_directions_N_per_m": 0.6, "outer_atoms_move_out_from_slab_middle_A": {"Sr": -0.19, "S": -0.01}}, "ground_state": {"method": "r²SCAN", "program": "dft", "energy_above_hull_meV_per_atom": 302, "magnetic_order": "none"}, "notes_on_the_results": {"notes": ["The surface stress isn't converged with thickness: a thinner slab gives 1.1 N/m.", "The remaining notes are on the crystal's structure and ground state.", "The crystal lies 302 meV per atom above another structure of this formula, a measured one (COD 7101265) in space group Fm-3m."]}, "run_times": {"this_property": ["The learned potential PET-OMat, first guess at the structure, which DFT may not use (2 atoms): 9 s on 4 vCPUs (Intel Xeon).", "The learned potential PET-OMat, screening and relaxations of candidate slabs, 3 runs (at most 128 atoms): from 16 s (1 face) to 1.9 min (7 faces) on 16 vCPUs (Intel Xeon), summing to 3.3 min.", "r²SCAN relaxation in a fixed cell, 7 runs (cell with vacuum): from 8 s (20 atoms, 12 k-points, 5 steps) to 42 s (40 atoms, 8 k-points, 5 steps) on 16 vCPUs (AMD EPYC), summing to 2.1 min.", "r²SCAN relaxation in a fixed cell (12 atoms, 20 k-points, cell with vacuum, 4 steps): 31 s on 4 vCPUs (AMD EPYC).", "r²SCAN single point, 10 runs: from 4 s (2 atoms, 240 k-points) to 25 s (20 atoms, 16 k-points, cell with vacuum) on 4 vCPUs (AMD EPYC), summing to 2.1 min.", "r²SCAN single point, 5 runs (cell with vacuum): from 9 s (28 atoms, 12 k-points) to 20 s (40 atoms, 12 k-points) on 16 vCPUs (AMD EPYC), summing to 71 s.", "r²SCAN single point with band energies, 4 runs (cell with vacuum): from 8 s (16 atoms, 24 k-points, bands at 33 k-points) to 47 s (40 atoms, 12 k-points, bands at 22 k-points) on 16 vCPUs (AMD EPYC), summing to 2.0 min.", "r²SCAN single point with band energies, 2 runs (2 atoms, bands at 1 k-point): 2 s (128 k-points) and 6 s (256 k-points) on 4 vCPUs (AMD EPYC).", "HSE06 single point, 5 runs: from 6 s (2 atoms, 256 k-points) to 39 s (28 atoms, 6 k-points, cell with vacuum) on 16 vCPUs (AMD EPYC), summing to 1.8 min.", "Together these used 3.0 vCPU-hours.", "These runs were for 4 cuts of its faces together."]}}